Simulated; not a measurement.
{"formula": "BaAu2SnS4", "space_group": "C222_1", "property": "point defect", "of": {"defect": "Al on Sn's site"}, "method": {"name": "HSE06 supercell at one k-point, with the atoms held where r²SCAN+rVV10 left them after a search in PBEsol, and corrected for its size", "program": "VASP 6.6.1, with our DFT code for the band gap and the permittivities, and pydefect 0.10.1 for the correction", "known_error": "Only two deep acceptors' levels were checked, which were 0.06 and 0.13 eV deeper than measured."}, "notes": ["Charges from +1 to −1 were calculated, in a supercell of 48 atoms whose images lie 11.0 Å apart. There, at one mean-value k-point, away from Γ, VASP relaxed eight defect structures with PBEsol, and then, with r²SCAN+rVV10, the best at each charge that the defect held. A relaxation stops, often at its first step in the second functional, once it is predicted to gain under 4 meV more in the first or 8 meV in the second, and that gain is counted. One that runs out of steps may have up to 50 meV left. The size correction (after Kumagai and Oba) uses a static permittivity of 9.9 to 13.0 by axis.", "Only the nearest neighbours are listed, so longer bonds may be left out.", "A shallow level's depth isn't the hybrid's own, since the model takes its mass and permittivity from the study in r²SCAN."], "caution": "The crystal's structure or ground state is in some doubt; see the notes after the results.", "structure": {"cell": {"a": 6.709, "b": 10.991, "c": 10.955}, "sites": [["Ba", "4b", 0, 0.2201, 0.25], ["Au", "8c", 0.003, 0.0932, 0.5971], ["Sn", "4a", 0.499, 0, 0], ["S", "8c", 0.2152, 0.3222, 0.0055], ["S", "8c", 0.2137, 0.4885, 0.3202]], "relaxed_in": "r²SCAN+rVV10", "starting_structure": "a calculated one from the Open Quantum Materials Database"}, "values": {"host_band_gap_eV": 1.48, "stable_charges": [0, -1], "transition_levels": [{"charges": "0/-1", "above_valence_band_eV": 0.05, "below_conduction_band_eV": 1.43, "kind": "shallow acceptor"}]}, "ground_state": {"method": "r²SCAN+rVV10", "program": "our DFT code", "energy_above_hull_meV_per_atom": 0, "magnetic_order": "none"}, "notes_on_the_results": {"notes": ["VASP then ran HSE06 on two of the defect's structures and on the perfect cell, with the atoms held. Those are the states that were stable in r²SCAN or might become so, and the hybrid hasn't tested any other charge. The valence-band top is the perfect cell's highest level, moved by r²SCAN's step from its k-point to the true top, and the gap of 1.5 eV is HSE06's by our DFT code. These values leave out spin–orbit coupling, which narrows the ground state's gap by 0.08 eV.", "As the Fermi level rises through the gap, the defect's charge goes from 0 to −1. (0/−1) is shallow: no deeper state of its hole was found, and a hydrogen-like model with a calculated band mass of 0.49 free-electron masses binds it by roughly 0.05 eV. No positive state was found to be stable in the gap.", "Counting from the valence-band top, the study from r²SCAN+rVV10's energies, in the same gap, has (0/−1) shallow, about 0.05 eV from the valence-band top by a hydrogen-like model.", "At a charge of −1, it has 4 S at 2.27 Å, where Sn had 4 S at 2.44 Å.", "The remaining notes are on the crystal's structure and ground state.", "At its size, the gap in r²SCAN+rVV10 is typically 20 to 40% too narrow, by our tests, and can be under half the real one."]}, "run_times": {"this_property": ["Our DFT code, r²SCAN single point, 2 runs (16 atoms): 16 s (32 k-points) and 35 s (108 k-points) on 4 vCPUs (AMD EPYC).", "Our DFT code, r²SCAN single point with band energies (16 atoms, 32 k-points, bands at 54 k-points): 18 s on 16 vCPUs (AMD EPYC).", "Our DFT code, r²SCAN single point with band energies, 2 runs (16 atoms): 30 s (63 k-points, bands at 4 k-points) and 47 s (32 k-points, bands at 8 k-points) on 4 vCPUs.", "Our DFT code, HSE06 single point with band energies (16 atoms, 63 k-points, bands at 1 k-point): 1.9 min on 32 vCPUs (AMD EPYC).", "Our DFT code, r²SCAN DFPT Γ-point phonons, permittivity and Born charges with their ground state (16 atoms, 75 k-points, further k-points of its own for the field's response): 2.8 min on 16 vCPUs (AMD EPYC).", "pydefect, finite-size charge corrections, 12 runs: 2 to 3 s each on 4 vCPUs (Intel Xeon), summing to 30 s.", "Its runs, timed or not, include those on the perfect crystal, and the semilocal search for the defect's structures."]}}